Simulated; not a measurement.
{"formula": "LaSb3O9", "space_group": "Cmcm", "property": "point defect", "of": {"defect": "Sb vacancy", "site": ["Sb", "8f", 0, 0.3783, 0.5917]}, "method": {"name": "r²SCAN supercell at one k-point, searched from several starting structures in PBEsol, corrected for its size, and set against HSE06's band edges", "program": "VASP 6.6.1, with our DFT code for the band edges and the permittivity, and pydefect 0.10.1 for the correction", "known_error": "This sort of defect wasn't checked systematically, but donors' levels deeper than 0.1 eV were 0.4 eV from measured ones on average, and anion vacancies' 0.6 eV; formation energies were 0.5 eV off for Schottky and Frenkel pairs, nearly all in halides, and a like calculation of neutral oxygen vacancies was 0.8 eV off."}, "notes": ["Only the nearest neighbours are listed, so longer bonds may be left out.", "The remaining notes are on the crystal's structure and ground state.", "The gap in r²SCAN is typically 20 to 30% too narrow, by our tests."], "caution": "Some of these results are doubtful; see the notes after them.", "values": {"stable_charges": null, "transition_levels": null, "formation_energy_with_fermi_level_at_valence_band_top_eV": null, "formation_energy_with_fermi_level_in_mid_gap_eV": null}, "structure": {"cell": {"a": 6.556, "b": 8.894, "c": 11.816}, "sites": [["La", "4c", 0, 0.2552, 0.25], ["Sb", "4a", 0, 0, 0], ["Sb", "8f", 0, 0.3783, 0.5917], ["O", "4c", 0, 0.5607, 0.25], ["O", "8f", 0, 0.1638, 0.6151], ["O", "8f", 0, 0.3961, 0.074], ["O", "16h", 0.196, 0.112, 0.0984]], "relaxed_in": "r²SCAN", "starting_structure": "a measured one from the Crystallography Open Database"}, "ground_state": {"method": "r²SCAN", "program": "our DFT code", "energy_above_hull_meV_per_atom": 0, "magnetic_order": "none"}, "notes_on_the_results": {"notes": ["Charges from +3 to −5 were calculated, in a supercell of 104 atoms whose images lie 11.0 Å apart. There, at one mean-value k-point, away from Γ, VASP relaxed 93 defect structures with PBEsol, and then, with r²SCAN, the best at each charge that the defect held. A relaxation stops, often at its first step in the second functional, once it is predicted to gain under 4 meV more in the first or 8 meV in the second, and that gain is counted. One that runs out of steps may have up to 50 meV left. The size correction (after Kumagai and Oba) uses a static permittivity of 12.7 to 19.9 by axis. Of two sites it is on the one that is lowest at a charge of −5, by 0.40 eV in PBEsol. Its other charges were started only there, and on another site its levels may differ.", "The band edges are HSE06's, by our DFT code, 3.5 eV apart. Aligned by the mean electrostatic potential, HSE06's valence-band top lies 0.87 eV below r²SCAN's, and its conduction-band bottom 0.28 eV above r²SCAN's, whose gap is 2.37 eV with the supercell's settings. These values leave out spin–orbit coupling, which hardly changes the ground state's gap. Unless it is said below, a deep level stays put while those edges move, so its depth changes by that edge's shift.", "The defect's levels aren't settled, since at a charge of +3, +2, +1, −1, −2 and −4 a run didn't finish or didn't settle.", "The study goes on without counting those runs of the defect, so none of the numbers below is settled. As the Fermi level rises through the gap, the defect's charge goes from +2 to +1, then −1, then −3, then −5. (+2/+1) lies 1.52 eV above the valence-band top and 1.99 eV below the conduction-band bottom. (+1/−1) lies 1.86 eV above the valence-band top and 1.65 eV below the conduction-band bottom. It takes more than one electron at once (negative U), and there the charge 0 lies 0.14 eV higher. (−1/−3) lies 1.96 eV above the valence-band top and 1.55 eV below the conduction-band bottom. It takes more than one electron at once (negative U), and there the charge −2 lies 0.15 eV higher. (−3/−5) lies 2.63 eV above the valence-band top and 0.88 eV below the conduction-band bottom. It takes more than one electron at once (negative U), and there the charge −4 lies 0.29 eV higher.", "At a charge of −5, one La atom nearby moves 1.3 Å towards the site, and then has 5 O at 2.15 to 2.62 Å, while one other La atom moves 1.3 Å towards the site. At a charge of −3, one La atom nearby moves 1.3 Å towards the site, and then has 5 O at 2.21 to 2.69 Å, and two O have formed a bond of 1.45 Å. At a charge of −1, one O atom nearby moves 1.9 Å, into the empty site, and then has 2 O at 1.39 to 1.48 Å. At a charge of +1, one O atom nearby moves 1.9 Å, into the empty site, and then has 2 O at 1.44 to 1.48 Å, and 5 atoms have between them formed 3 O–O bonds of 1.44 to 1.48 Å. At a charge of +2, with one unpaired electron and 85% of the atoms' spin on two O, one O atom nearby moves 2.0 Å, into the empty site, and then has 2 O at 1.43 to 1.48 Å, and 5 atoms have between them formed 3 O–O bonds of 1.34 to 1.48 Å.", "Formation energy, not settled: 8.84 eV with the Fermi level in mid-gap (5.57 eV at the valence-band top and 2.43 eV at the conduction-band bottom), under the conditions of growth that favour the defect most, with a chemical potential, counted from the element at 0 K, of −2.59 eV for Sb, in equilibrium with O₂ gas at 1000 K and 1 bar and solid LaSbO₄ from the Materials Project. Under the conditions that favour it least, it costs 1.02 eV more.", "At a charge of 0 the defect can capture an electron from the conduction-band bottom, which frees 1.80 eV. Its luminescence isn't settled, since its levels aren't, so these numbers are only for information. The atoms then move, by 2.8 amu^½ Å in mass-weighted distance, and give 1.20 eV to phonons, so the emission peaks at 0.59 eV. Of that relaxation, 0.34 eV is the correction for the cell's size, mostly for the ions' polarisation beyond it. The motion and its forces are only those within the cell. By the forces that set off that motion, the phonons' mean energy is 57 meV, and so the Huang–Rhys factor is 21. That makes the band 0.62 eV wide at half its height in the cold, and 0.69 eV at 300 K. The two states' parabolas cross 0.07 eV up, which is the classical barrier to capture without light. Any error in HSE06's gap passes into these energies. This capture is at the level (0/−1), 1.72 eV above the valence-band top and 1.80 eV below the conduction-band bottom. That isn't among the levels above, since the state at a charge of 0 misses being stable by 0.14 eV where it comes nearest. In that state, with one unpaired electron and 78% of the atoms' spin on two O, one O atom nearby moves 2.1 Å, into the empty site, and then has 2 O at 1.41 Å.", "At a charge of +3, +2, +1, −1, −2, −3 and −4 at least one starting structure didn't settle, or rearranged the whole cell, and is left out. At a charge of −3 or above, the vacancy's holes can bond the anions around it in many ways. So further starting structures brought those anions together, or moved one towards the empty site. The most promising new structures, if any, were also relaxed in r²SCAN, and count where it finds them clearly lower. A still lower one isn't ruled out. At a charge of −5 the correction for the cell's size is 3.8 eV. It takes the charge as a point, and hasn't been tested here at so high a charge, so what rests on that state is less sure than usual.", "The remaining notes are on the crystal's structure and ground state.", "The crystal's relaxation began in space group P2_1/m with 26 atoms in the primitive cell, and ended within 0.03 Å of the higher symmetry of space group Cmcm."]}, "run_times": {"this_property": ["Our DFT code, r²SCAN single point (26 atoms, 24 k-points): 29 s on 4 vCPUs (Intel Xeon).", "Our DFT code, r²SCAN single point (26 atoms, 120 k-points): 14 s on 16 vCPUs (AMD EPYC).", "Our DFT code, HSE06 single point (26 atoms, 24 k-points): 1.8 min on 16 vCPUs (AMD EPYC).", "Our DFT code, r²SCAN single point with band energies (26 atoms, 72 k-points, bands at 4 k-points): 9 s on 16 vCPUs (AMD EPYC).", "Our DFT code, r²SCAN DFPT Γ-point phonons, permittivity and Born charges with their ground state (26 atoms, 48 k-points, further k-points of its own for the field's response): 2.1 min on 16 vCPUs (AMD EPYC).", "pydefect, finite-size charge corrections, 87 runs: 2 to 4 s each on 4 vCPUs, summing to 4.3 min.", "Its runs, timed or not, include those on the perfect crystal, and any on an element, but not those behind its hull of competing phases."]}}